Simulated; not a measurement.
{"material": "amorphous SiO₂/largely crystalline HfO₂ with an oxide layer of 75% Gd and 25% In", "family": "dipole layers between amorphous silica and largely crystalline hafnia", "design": {"dopant": "Gd", "codopant": "In", "share": 25}, "added_cations_1e14_per_cm2": {"Gd": 5.44, "In": 1.81}, "method": "Learned potentials made this structure. NEP89 quenched the two films, and PET-MAD relaxed them, and then, with every mass set to 25 u, melted the middle of the stack at 5000 K, held it at 3200 K for 4.5 ps, cooled it to 1400 K in 9 ps and then to 100 K, and relaxed it. r²SCAN in VASP at 420 eV (PAW, Γ point, dipole correction) then relaxed it for up to 12 steps, towards 0.12 eV/Å. Atoms tagged 0 stayed where the potentials put them, and those tagged 2 moved as one body. A threshold shift is the vacuum step of a blank, which is the same stack with a layer of HfO₂, less this stack's. The learned potential is poor for open 4f shells, so it melted Y in place of Gd, and only the DFT relaxation tells the two apart. There Gd is trivalent, with its 4f electrons held in the core, so their levels are left out of the gap. Our DFT code has no PAW file of Eu, Gd or Yb with 4f in the core, so VASP calculated these cells. The undoped ones are our DFT code's.", "check_against_measurements": "This method missed its check: for six elements, differences between mean shifts were 0.32 V off, where 0.25 was allowed and predicting no change gives 0.44. That supports a large change's direction, and not its size. The other quantities are unchecked. Measured with Gd alone, in other stacks: about −0.35 V from a cap of unknown dose, though +0.11 V without the gate's silicon overlayer (Caraveo-Frescas et al., Applied Physics Letters, 2012). No measured shift was compared for In.", "limits": "There is no silicon channel, gate metal or fixed charge, and the layer was put at the interface by hand. The potentials have no explicit long-range electrostatics. PET-MAD's energies favour large dipoles more than r²SCAN's do, so it probably exaggerates differences between layers. The slab's free faces can set its gap. The melt's height is fixed by an assumed volume for each oxide, which the added thickness mostly repeats.", "note": "This is one small glass. Its step scatters from glass to glass by 0.6 to 1.2 V, depending on the layer, so only the mean of many is a prediction. A state's shares are of its weight inside VASP's PAW spheres, and another division would give other shares.", "zero_of_the_shifts": "The blank only adds HfO₂ to HfO₂, which should shift nothing, yet its vacuum step lies 0.26 ± 0.05 V from that of the stack with no layer, for an unknown cause. So the zero of these shifts is unsure by about that much, and those from the blank were mostly more negative than the measured ones.", "threshold_shift_of_all_cells_V": {"mean": -0.324, "standard_error": 0.075, "cells": 127, "mean_from_the_stack_with_no_layer": -0.064}, "r2SCAN": {"vacuum_step_hafnia_less_silica_eV": 0.235, "slab_gap_eV": 3.275, "highest_filled_state_shares": {"Si": 0.0, "O": 0.94, "Hf": 0.02, "Gd": 0.02, "In": 0.03}, "lowest_empty_state_shares": {"Si": 0.35, "O": 0.53, "Hf": 0.01, "Gd": 0.07, "In": 0.04}, "threshold_shift_V": -2.21, "largest_force_left_eV_per_angstrom": 0.117, "dopants": {"Gd": {"effective_coordination_number": 5.47, "oxygen_bond_angstrom": 2.283, "share_of_its_oxygens_on_Si": 0.25, "share_of_its_oxygens_on_Hf": 0.62}, "In": {"effective_coordination_number": 4.78, "oxygen_bond_angstrom": 2.118, "share_of_its_oxygens_on_Si": 0.0, "share_of_its_oxygens_on_Hf": 0.8}}, "Si_O_Si_bridges": 46, "oxygens_on_one_Si": 4, "O_O_bonds": 0}, "structure_from_the_learned_potentials": {"cell_angstrom": [10.5, 10.5, 29.0], "elements": "Si Si O O O Si O Si Si O O Si O O Si O O O O O O Si O O Si Si Si Si O O O Si O O O O Si O Si O O O O O Si O O O Si O O Si O Si O O Si O O O Si O Si O O O O O Si O Si O O O O Hf O Hf O Hf O O Hf O Hf Hf O O Hf O O O Hf O Hf O Hf O O O Hf O Hf O Hf Hf O Hf O O O O O O O O O O O O Hf O O O O Hf Hf O O Hf O O O Hf Hf Hf O Hf O O Hf O O O O O O O O O Gd Gd Gd O O O In O Gd Gd In O O Gd", "tags": "01101100010001111011011010111101100111011111110010010011101000001100010021211111222212222112121221111122111221211121212122121212122221222111221111111111111111111111", "positions_angstrom": [[5.265, 9.789, 6.126], [7.547, 5.765, 9.14], [0.676, 6.444, 13.785], [4.364, 3.748, 6.53], [8.665, 5.396, 10.262], [0.962, 6.867, 12.265], [2.082, 4.79, 7.181], [4.171, 7.804, 8.139], [0.012, 1.104, 6.852], [3.911, 7.926, 9.727], [4.382, 6.175, 7.858], [0.307, 8.926, 5.861], [2.952, 1.602, 7.336], [10.389, 3.781, 13.859], [9.131, 8.703, 11.222], [8.955, 1.894, 15.242], [6.861, 5.541, 12.323], [5.263, 8.869, 7.503], [10.306, 3.553, 11.201], [0.683, 5.911, 10.951], [6.665, 4.502, 8.651], [3.821, 8.053, 11.326], [1.778, 2.922, 9.087], [0.81, 10.486, 5.964], [0.682, 3.252, 12.526], [8.231, 9.89, 6.098], [0.223, 0.121, 12.563], [6.614, 6.943, 11.574], [2.302, 4.477, 16.586], [2.24, 3.793, 12.364], [0.596, 0.721, 8.351], [6.552, 3.937, 12.408], [10.277, 7.999, 12.126], [3.448, 6.298, 5.49], [4.139, 8.991, 5.2], [7.714, 8.13, 11.827], [2.979, 0.292, 11.325], [6.67, 3.23, 10.914], [2.056, 1.378, 8.669], [1.58, 10.152, 11.804], [9.294, 8.325, 9.678], [2.034, 7.12, 16.323], [6.531, 6.749, 9.964], [4.98, 3.693, 12.848], [10.18, 4.84, 10.241], [3.552, 1.666, 11.935], [1.498, 8.148, 5.07], [10.365, 4.466, 8.657], [8.888, 3.331, 14.521], [6.758, 9.815, 5.439], [2.825, 8.132, 7.281], [5.714, 3.492, 9.598], [8.307, 6.558, 7.95], [2.994, 7.885, 5.673], [0.015, 10.047, 14.036], [2.873, 0.5, 9.725], [3.738, 3.284, 11.862], [8.932, 0.849, 6.489], [9.411, 10.262, 11.609], [9.318, 9.075, 5.172], [3.603, 5.219, 6.75], [0.397, 2.699, 6.742], [4.455, 2.186, 7.137], [5.073, 0.924, 6.3], [4.264, 3.832, 10.377], [2.498, 7.409, 11.998], [5.297, 2.321, 8.536], [10.45, 8.149, 7.279], [1.056, 3.74, 7.851], [5.14, 7.44, 12.113], [9.045, 8.014, 8.109], [8.076, 9.159, 7.531], [2.126, 5.652, 23.87], [4.777, 5.07, 18.025], [9.122, 5.652, 23.867], [9.345, 8.367, 18.217], [0.15, 4.514, 18.159], [4.063, 5.78, 19.81], [0.701, 7.41, 18.642], [7.325, 0.567, 19.779], [9.115, 2.842, 23.926], [2.121, 0.401, 23.876], [0.373, 1.693, 23.504], [0.377, 0.44, 21.921], [9.084, 3.171, 18.715], [9.128, 9.531, 22.407], [9.127, 0.403, 23.878], [0.372, 3.166, 22.118], [3.874, 6.942, 23.503], [2.328, 9.792, 16.018], [6.909, 9.95, 18.124], [5.623, 8.092, 23.93], [7.345, 5.931, 19.767], [5.619, 0.401, 23.863], [2.287, 8.588, 17.684], [7.382, 0.434, 21.92], [2.125, 4.279, 22.399], [7.47, 4.553, 18.208], [2.165, 4.901, 20.087], [1.839, 1.891, 19.818], [5.696, 3.159, 18.367], [5.617, 9.759, 20.321], [9.119, 4.277, 22.401], [7.36, 5.688, 21.92], [0.296, 5.811, 19.762], [3.692, 0.871, 19.855], [0.037, 1.92, 17.953], [5.617, 4.282, 22.403], [2.126, 2.844, 23.927], [9.124, 4.499, 20.289], [2.124, 8.094, 23.928], [9.054, 9.66, 16.416], [2.104, 9.904, 20.301], [5.659, 1.752, 19.887], [7.378, 8.412, 22.118], [9.127, 1.754, 20.135], [5.619, 5.65, 23.881], [9.094, 9.686, 19.992], [3.862, 0.432, 21.915], [5.363, 5.988, 15.151], [5.625, 9.523, 22.399], [5.616, 2.842, 23.927], [3.891, 10.154, 18.241], [3.875, 8.408, 22.11], [3.485, 7.504, 18.986], [3.869, 1.692, 23.496], [1.885, 3.065, 17.972], [3.871, 3.156, 22.102], [5.685, 4.466, 20.292], [7.373, 6.941, 23.504], [0.377, 8.412, 22.108], [0.378, 5.689, 21.915], [7.366, 3.162, 22.108], [0.359, 0.518, 19.758], [0.377, 6.946, 23.498], [2.126, 9.53, 22.401], [3.878, 5.685, 21.919], [5.473, 8.522, 18.624], [5.479, 2.14, 16.636], [7.255, 7.357, 18.114], [7.369, 1.695, 23.499], [9.129, 8.092, 23.93], [4.686, 8.029, 16.78], [5.696, 7.052, 20.084], [5.504, 10.31, 15.183], [0.564, 1.679, 12.719], [3.749, 2.614, 18.606], [9.075, 6.978, 19.815], [4.024, 9.619, 11.702], [7.358, 7.767, 14.782], [0.522, 5.513, 15.886], [5.295, 8.211, 14.673], [7.229, 0.675, 16.279], [7.551, 1.977, 18.147], [2.168, 1.866, 16.424], [0.545, 9.797, 18.068], [3.776, 5.94, 16.412], [8.756, 4.557, 15.556], [7.268, 6.037, 16.288], [9.4, 8.246, 14.721], [3.923, 0.702, 16.275], [9.501, 7.018, 16.538], [7.661, 3.328, 13.411], [0.414, 0.532, 16.11]]}, "structure_after_r2SCAN": {"cell_angstrom": [10.5, 10.5, 29.0], "elements": "Si Si O O O Si O Si Si O O Si O O Si O O O O O O Si O O Si Si Si Si O O O Si O O O O Si O Si O O O O O Si O O O Si O O Si O Si O O Si O O O Si O Si O O O O O Si O Si O O O O Hf O Hf O Hf O O Hf O Hf Hf O O Hf O O O Hf O Hf O Hf O O O Hf O Hf O Hf Hf O Hf O O O O O O O O O O O O Hf O O O O Hf Hf O O Hf O O O Hf Hf Hf O Hf O O Hf O O O O O O O O O Gd Gd Gd O O O In O Gd Gd In O O Gd", "tags": "01101100010001111011011010111101100111011111110010010011101000001100010021211111222212222112121221111122111221211121212122121212122221222111221111111111111111111111", "positions_angstrom": [[5.265, 9.789, 6.126], [7.551, 5.764, 9.138], [0.731, 6.385, 13.66], [4.364, 3.748, 6.53], [8.68, 5.416, 10.25], [1.022, 6.874, 12.177], [2.082, 4.79, 7.181], [4.171, 7.804, 8.139], [0.012, 1.104, 6.852], [3.932, 7.954, 9.709], [4.382, 6.175, 7.858], [0.307, 8.926, 5.861], [2.952, 1.602, 7.336], [10.494, 3.744, 13.85], [9.17, 8.713, 11.196], [9.073, 1.893, 15.177], [6.911, 5.514, 12.266], [5.263, 8.869, 7.503], [10.344, 3.629, 11.207], [0.747, 5.971, 10.824], [6.665, 4.502, 8.651], [3.876, 8.067, 11.307], [1.785, 2.922, 9.083], [0.81, 10.486, 5.964], [0.754, 3.268, 12.493], [8.231, 9.89, 6.098], [0.274, 0.133, 12.471], [6.665, 6.932, 11.556], [2.422, 4.468, 16.529], [2.306, 3.816, 12.326], [0.596, 0.721, 8.351], [6.619, 3.907, 12.383], [10.349, 8.017, 12.049], [3.448, 6.298, 5.49], [4.139, 8.991, 5.2], [7.77, 8.113, 11.798], [3.033, 0.292, 11.286], [6.708, 3.192, 10.883], [2.056, 1.378, 8.669], [1.628, 10.132, 11.716], [9.31, 8.331, 9.655], [2.173, 7.118, 16.184], [6.544, 6.763, 9.94], [5.053, 3.651, 12.826], [10.202, 4.883, 10.225], [3.592, 1.672, 11.882], [1.498, 8.148, 5.07], [10.365, 4.466, 8.657], [8.967, 3.327, 14.469], [6.758, 9.815, 5.439], [2.825, 8.132, 7.281], [5.738, 3.483, 9.597], [8.307, 6.558, 7.95], [2.994, 7.885, 5.673], [0.074, 10.059, 13.932], [2.919, 0.5, 9.682], [3.795, 3.288, 11.852], [8.932, 0.849, 6.489], [9.444, 10.279, 11.538], [9.318, 9.075, 5.172], [3.603, 5.219, 6.75], [0.397, 2.699, 6.742], [4.455, 2.186, 7.137], [5.073, 0.924, 6.3], [4.302, 3.86, 10.367], [2.555, 7.418, 11.95], [5.297, 2.321, 8.536], [10.45, 8.149, 7.279], [1.056, 3.74, 7.851], [5.189, 7.434, 12.055], [9.045, 8.014, 8.109], [8.076, 9.159, 7.531], [2.266, 5.591, 23.684], [4.987, 5.065, 17.841], [9.261, 5.591, 23.68], [9.476, 8.314, 18.098], [0.257, 4.469, 18.02], [4.209, 5.728, 19.636], [0.84, 7.354, 18.486], [7.456, 0.521, 19.62], [9.254, 2.781, 23.74], [2.26, 0.34, 23.69], [0.512, 1.632, 23.318], [0.516, 0.379, 21.734], [9.209, 3.121, 18.582], [9.268, 9.47, 22.22], [9.266, 0.342, 23.691], [0.511, 3.105, 21.931], [4.013, 6.88, 23.316], [2.479, 9.758, 15.899], [7.013, 9.919, 17.975], [5.763, 8.03, 23.743], [7.485, 5.892, 19.63], [5.759, 0.34, 23.676], [2.406, 8.563, 17.575], [7.521, 0.373, 21.734], [2.264, 4.218, 22.212], [7.609, 4.511, 18.088], [2.305, 4.839, 19.869], [1.99, 1.83, 19.687], [5.844, 3.125, 18.241], [5.762, 9.711, 20.158], [9.259, 4.216, 22.214], [7.499, 5.627, 21.734], [0.429, 5.762, 19.608], [3.841, 0.832, 19.704], [0.187, 1.891, 17.864], [5.756, 4.22, 22.216], [2.266, 2.782, 23.74], [9.268, 4.455, 20.13], [2.263, 8.033, 23.742], [9.163, 9.612, 16.322], [2.242, 9.844, 20.112], [5.796, 1.695, 19.723], [7.518, 8.351, 21.931], [9.252, 1.705, 19.991], [5.758, 5.588, 23.694], [9.232, 9.646, 19.819], [4.001, 0.371, 21.728], [5.391, 5.94, 14.895], [5.764, 9.462, 22.213], [5.756, 2.781, 23.74], [4.038, 10.112, 18.091], [4.014, 8.347, 21.923], [3.627, 7.445, 18.805], [4.008, 1.631, 23.31], [2.024, 3.054, 17.903], [4.01, 3.095, 21.915], [5.816, 4.42, 20.114], [7.512, 6.88, 23.318], [0.516, 8.351, 21.921], [0.518, 5.628, 21.729], [7.506, 3.101, 21.921], [0.498, 0.48, 19.612], [0.516, 6.884, 23.312], [2.265, 9.468, 22.214], [4.018, 5.624, 21.732], [5.618, 8.473, 18.503], [5.598, 2.17, 16.487], [7.404, 7.348, 18.031], [7.509, 1.634, 23.312], [9.268, 8.03, 23.743], [4.932, 7.934, 16.656], [5.815, 6.99, 19.936], [5.573, 10.347, 14.993], [0.643, 1.687, 12.56], [3.896, 2.614, 18.503], [9.227, 6.916, 19.66], [4.086, 9.631, 11.677], [7.372, 7.769, 14.637], [0.618, 5.498, 15.814], [5.283, 8.239, 14.531], [7.321, 0.636, 16.124], [7.68, 1.937, 18.009], [2.302, 1.87, 16.344], [0.677, 9.75, 17.927], [3.889, 5.888, 16.26], [8.792, 4.571, 15.458], [7.23, 6.029, 16.189], [9.437, 8.217, 14.621], [4.042, 0.724, 16.155], [9.574, 6.998, 16.436], [7.764, 3.29, 13.328], [0.54, 0.516, 16.007]]}, "run_times": ["melt and quench of 2 cells with the learned potential PET-MAD, 64 runs (164 atoms): 2,525 to 8,018 s each on 4 vCPUs (AMD EPYC, Intel Xeon).", "r²SCAN relaxation in VASP, 128 runs (164 atoms): 1,011 to 12,956 s each on 16 vCPUs (AMD EPYC, Intel Xeon).", "HSE06 single point in VASP, 4 runs (164 atoms): 1,352 to 2,880 s each on 16 vCPUs (AMD EPYC)."]}